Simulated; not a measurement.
{"formula": "K3PrTm2Te6", "space_group": "C2/m", "property": "electric field gradients and quadrupole couplings", "method": {"name": "r²SCAN+rVV10", "program": "our DFT code", "known_error": "In our tests on 74 crystals, 83 quadrupole couplings of various elements lay typically 10% from the measured ones, and within 25% four times in five, though small ones can be far off."}, "notes": ["The gradients are for atoms at rest. Vzz is the tensor's principal value of largest size. A coupling is the size of eQVzz/h, for the isotope's tabulated quadrupole moment Q (Stone, IAEA, INDC(NDS)-0833, 2021). A site's number counts its element's sites in the structure's order.", "Spin–orbit coupling is left out, which can move the gradients at and beside Te. In our tests it moved some heavy elements' by next to nothing, and Bi's in Bi₂Se₃ by over half.", "Any hyperfine field from the 4f moments of Pr and Tm is left out.", "The remaining notes are on the crystal's structure and ground state.", "Pr and Tm are calculated as trivalent, with their 4f electrons held in the core, so those moments and levels are left out. Their PAW files are pslibrary's, regenerated with an added f projector that was set by agreement with VASP.", "Tm's empty 4f level may really lie below the conduction band, and narrow the gap.", "The gap in r²SCAN+rVV10 is typically 20 to 30% too narrow, by our tests.", "With spin–orbit coupling a gap in r²SCAN+rVV10 is usually too narrow, so it needn't be nearer the real one than the gap without.", "The ground state's values with spin–orbit coupling are our DFT code's without it, plus the changes that VASP finds in r²SCAN, since our DFT code can't add it with our PAW files that hold 4f electrons in the core."], "caution": "The crystal's structure or ground state is in some doubt; see the notes after the results.", "structure": {"cell": {"a": 7.753, "b": 13.433, "c": 8.506, "beta": 107.73}, "sites": [["K", "2a", 0, 0, 0], ["K", "4g", 0, 0.3375, 0], ["Pr", "2d", 0, 0.5, 0.5], ["Tm", "4h", 0, 0.1673, 0.5], ["Te", "4i", 0.2244, 0, 0.711], ["Te", "8j", 0.2439, 0.3271, 0.7127]], "relaxed_in": "r²SCAN+rVV10", "starting_structure": "a calculated one from the Alexandria database"}, "values": {"sites": {"K1": {"Vzz_1e21_V_per_m2": -1.02, "asymmetry": 0.1, "Vzz_axis": "along c", "isotope": "39K", "quadrupole_coupling_size_MHz": 1.49, "highest_NQR_line_MHz": 0.745}, "K2": {"Vzz_1e21_V_per_m2": -0.9, "asymmetry": 0.2, "Vzz_axis": "at 44° to its shortest bond (to Te)", "isotope": "39K", "quadrupole_coupling_size_MHz": 1.31, "highest_NQR_line_MHz": 0.659}, "Pr": {"Vzz_1e21_V_per_m2": null}, "Tm": {"Vzz_1e21_V_per_m2": null}, "Te1": {"Vzz_1e21_V_per_m2": -2.49, "asymmetry": 0.5}, "Te2": {"Vzz_1e21_V_per_m2": -2.36, "asymmetry": 0.44}}}, "ground_state": {"method": "r²SCAN+rVV10", "program": "our DFT code", "energy_above_hull_meV_per_atom": 5, "magnetic_order_without_4f_moments": "none"}, "notes_on_the_results": {"notes": ["In 10²¹ V/m², Vzz comes out as +1.35 (asymmetry 0.14) at Pr and −0.54 (asymmetry 0.34) at Tm. That isn't given as a value, since the 4f electrons are frozen as a round shell, which leaves out their own gradient.", "The remaining notes are on the crystal's structure and ground state.", "The ground state's band edges weren't searched for again with spin–orbit coupling, so its gap with that may be too wide."]}, "run_times": {"this_property": ["Our DFT code, r²SCAN+rVV10 single point with electric field gradients (12 atoms, 100 k-points): 16 s on 16 vCPUs (Intel Xeon)."]}}